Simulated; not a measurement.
{"formula": "Co4Rh5", "space_group": "I4/mmm", "property": "magnetic ground state among collinear orders", "method": {"name": "r²SCAN", "program": "dft", "known_error": "On metals of V to Ni other than oxides and halides in our tests, it told rightly whether a magnet has a net moment or is an antiferromagnet in 82 of 96, made strong magnets' net moments 14% too large on average, and gave moments to 13 of 22 that have no magnetic order. Its competing phases and elements may have used any of our builds. Put on one zero, their energies agreed within 0.13 meV per atom in nine of ten, but about one magnetic run in fifty ended in another state."}, "notes": ["The moments are spins alone, and a site's is that within a sphere whose radius is about 0.4 of its atom's shortest bond.", "A label such as Rh1 counts that element's sites, in the structure's order.", "Moments that are too large can reverse the polarisation's sign, as they do in iron.", "r²SCAN puts the magnetic metals Cr, Fe and Co too low in energy beside many of their compounds, so one that has been made can seem unstable, most of all where that element is among its competing phases.", "In our tests r²SCAN made most magnetic metals' net moments too large, a few by over half. A weak moment can be several times too large, and even a large one may not be real."], "caution": "Some of these results are doubtful; see the notes after them.", "structure": {"cell": {"a": 7.869, "c": 3.723}, "sites": [["Co", "8i", 0.3408, 0, 0], ["Rh", "2a", 0, 0, 0], ["Rh", "8h", 0.3303, 0.3303, 0]], "relaxed_in": "r²SCAN", "starting_structure": "a calculated one from the Alexandria database"}, "values": {"magnetic_order": "ferromagnetic", "kind_of_order_is_decided_in_this_method": true, "net_moment_μB_per_formula_unit": 12.37, "magnetisation_T": 1.25, "site_moments_μB": {"Co": 2.18, "Rh1": 0.77, "Rh2": 0.87}, "spin_polarisation_at_fermi_level_percent": -49, "list_of_orders": [{"order": "parallel spins", "energy_meV_per_magnetic_atom": 0}, {"order": "spins opposed in none of the Co–Co pairs at 2.51 Å, none at 2.57 Å, all of the Rh2–Rh2 pairs at 3.78 Å and half of the Co–Co pairs at 3.79 Å (0.6 μB on only 2/5 of the Rh)", "energy_meV_per_magnetic_atom": 80}, {"order": "spins opposed in none of the Co–Co pairs at 2.51 Å, none at 2.57 Å and all at 3.79 Å (no moment on Rh)", "energy_meV_per_magnetic_atom": 128}, {"order": "spins opposed in all of the Co–Co pairs at 2.51 Å, half at 2.57 Å, all of the Rh2–Rh2 pairs at 3.78 Å and half of the Co–Co pairs at 3.79 Å (0.5 μB on only 2/5 of the Rh)", "energy_meV_per_magnetic_atom": 245}]}, "ground_state": {"method": "r²SCAN", "program": "dft", "energy_above_hull_meV_per_atom": 70}, "notes_on_the_results": {"notes": ["By their coarse meshes of k-points, the list's energies can be several meV off.", "The polarisation is averaged over about 0.1 eV, and is negative since it favours the minority spin.", "This is the lowest state found from 13 collinear starts. The list's distances and energies, per Co, are from rougher runs with fewer k-points, on the structure relaxed from parallel spins. With the two compared states relaxed and with the full k-points, the best other state lies 71 meV per Co higher. The list leaves out further states, from +186 up.", "The ground state leaves out spin–orbit coupling, which is strong on Rh, and can change or remove the moments, and with them the order and any gap."]}}